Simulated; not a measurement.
{"formula": "SrPaNbO6", "space_group": "P-31c", "property": "refractive index and optical absorption", "method": {"name": "r²SCAN by independent particles, moved to HSE06's gap, without excitons, local fields, phonons or spin–orbit coupling", "program": "dft", "known_error": "In our tests on 54 crystals with direct gaps over 1.2 eV, it missed the refractive index measured below the gap by 3% on average, while Abbe numbers were about a quarter too high, and absorption near the edge was often only half the measured."}, "notes": ["If p, d or f levels of Pa form a band edge, spin–orbit coupling mixes them, which can brighten a weak or forbidden transition, though not one that parity forbids, and can shrink the spread between polarisations. r²SCAN misplaces the f levels of Pa, so the transitions from or to them are unreliable.", "The onsets share the error of HSE06's gap. In our three tests on gaps that end in an empty f level, HSE06 without spin–orbit coupling lay 0 to 1.1 eV above the measured optical gap.", "Coordinates of k are in the reciprocal axes of the conventional cell.", "The remaining notes are on the crystal's structure and ground state.", "Few compounds of Pa have been made, so a missing competing phase is likelier than usual.", "Where empty 5f levels set the gap, that in r²SCAN can be far narrower than a hybrid functional's, and we haven't tested it against measurement.", "With spin–orbit coupling a gap in r²SCAN is usually too narrow, so it needn't be nearer the real one than the gap without."], "caution": "Some of these results are doubtful; see the notes after them.", "structure": {"cell": {"a": 5.652, "c": 10.201}, "sites": [["Sr", "2b", 0, 0, 0], ["Pa", "2c", "1/3", "2/3", 0.25], ["Nb", "2d", "2/3", "1/3", 0.25], ["O", "12i", 0.023, 0.3839, 0.6443]], "relaxed_in": "r²SCAN", "starting_structure": "a calculated one from the Alexandria database"}, "values": {"refractive_index_at_long_wavelengths": 1.99, "electronic_permittivity": 3.95, "refractive_index_at_589_nm": 2.03, "refractive_index_at_589_nm_by_polarisation": {"across c": 2.1, "along c": 1.89}, "birefringence_at_long_wavelengths": 0.191, "birefringence_at_589_nm": 0.211, "abbe_number": 30, "onset_of_direct_absorption_at_1_per_μm_eV": 5.09, "onset_above_band_gap_eV": 0.12, "onset_of_direct_absorption_at_10_per_μm_eV": 5.38, "direct_absorption_at_589_nm_per_μm": 0, "efficiency_of_an_ideal_solar_cell_0.5_μm_thick_by_direct_absorption_percent": 0.0}, "ground_state": {"method": "r²SCAN", "program": "dft", "energy_above_hull_meV_per_atom": 99, "magnetic_order": "none"}, "notes_on_the_results": {"notes": ["Every transition is moved up by 1.22 eV, which makes the least direct gap 5.09 eV, as in HSE06. The band gap in HSE06 is 4.97 eV, and without phonons nothing is absorbed between the two.", "The transition across r²SCAN's least direct gap, at a point near k = (0.29, 0.29, 0), is weak: its Kane energy 2|p|²/m is 0.05 eV, as a mean over polarisations (0.07 across c and 0.00 along c). That is summed over the 2 transitions within about 0.03 eV of the lowest. The first transition at that point whose mean Kane energy is 1 eV or more lies 0.55 eV higher.", "Some polarisation reaches 1 per μm at 5.09 eV, and at 5.24 eV all of them do, a spread of 0.16 eV. By axis, it is first reached at 5.09 eV across c and 5.24 eV along c.", "Up to 12 eV, the mean ε₂, smoothed by 0.1 eV, has peaks of 6.1 at 5.7 eV, 5.6 at 6.2 eV, 3.0 at 8.2 eV and 5.1 at 10.8 eV.", "Spin–orbit coupling, which is left out, narrows the least direct gap by 0.27 eV, and may move the onsets by as much."]}, "run_times": {"this_property": ["HSE06 single point with band energies (18 atoms, 32 k-points, bands at 2 k-points): 55 s on 16 vCPUs (Intel Xeon).", "r²SCAN single point with independent-particle optics (18 atoms, 75 k-points, 175 bands, k·p interpolation between the k-points): 2.4 min on 4 vCPUs (Intel Xeon).", "r²SCAN single point with independent-particle optics (18 atoms, 75 k-points, 1 k-point for the optics, 77 empty bands): 41 s on 4 vCPUs (Intel Xeon).", "Together these used 27 vCPU-minutes."]}}